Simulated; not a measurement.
{"formula": "Mg6NiPt5", "space_group": "Cmmm", "property": "electric field gradients and quadrupole couplings", "method": {"name": "r²SCAN", "program": "our DFT code", "known_error": "These runs use's own PAW data, which differ from the ground state's."}, "notes": ["The gradients are for atoms at rest. Vzz is the tensor's principal value of largest size. A coupling is the size of eQVzz/h, for the isotope's tabulated quadrupole moment Q (Stone, IAEA, INDC(NDS)-0833, 2021). A site's number counts its element's sites in the structure's order.", "Spin–orbit coupling is left out, which can move the gradients at and beside Pt. In our tests it moved some heavy elements' by next to nothing, and Bi's in Bi₂Se₃ by over half."], "caution": "Some of these results are doubtful; see the notes after them.", "structure": {"cell": {"a": 4.192, "b": 12.586, "c": 6.912}, "sites": [["Mg", "4k", 0, 0, 0.2485], ["Mg", "8n", 0, 0.334, 0.2473], ["Ni", "2b", 0.5, 0, 0], ["Pt", "2c", 0.5, 0, 0.5], ["Pt", "4i", 0, 0.1629, 0], ["Pt", "4j", 0, 0.1673, 0.5]], "relaxed_in": "r²SCAN", "starting_structure": "a calculated one from the Alexandria database"}, "values": {"sites": {"Mg1": {"Vzz_1e21_V_per_m2": 0.63, "asymmetry": 0.95, "isotope": "25Mg", "quadrupole_coupling_size_MHz": 3.02, "highest_NQR_line_MHz": 0.805}, "Mg2": {"Vzz_1e21_V_per_m2": -0.61, "asymmetry": 0.57, "isotope": "25Mg", "quadrupole_coupling_size_MHz": 2.94, "highest_NQR_line_MHz": 0.837}, "Ni": {"Vzz_1e21_V_per_m2": 1.42, "asymmetry": 0.13, "isotope": "61Ni", "quadrupole_coupling_size_MHz": 5.57, "highest_NQR_line_MHz": 2.79}, "Pt1": {"Vzz_1e21_V_per_m2": 17.5, "asymmetry": 0.01, "Vzz_axis": "along c"}, "Pt2": {"Vzz_1e21_V_per_m2": 16.2, "asymmetry": 0.04, "Vzz_axis": "along c"}, "Pt3": {"Vzz_1e21_V_per_m2": 19.6, "asymmetry": 0.01, "Vzz_axis": "along c"}}}, "ground_state": {"method": "r²SCAN", "program": "our DFT code", "energy_above_hull_meV_per_atom": 18, "magnetic_order": "none"}, "notes_on_the_results": {"notes": ["By Löwdin's projections in our DFT code, Pt1's d orbitals hold 9.41 electrons, and dxy + dx²−y² − (dxz + dyz)/2 − dz² is −0.06, with z along the axis of Vzz; Pt2's d orbitals hold 9.44 electrons, and dxy + dx²−y² − (dxz + dyz)/2 − dz² is −0.05, with z along the axis of Vzz; Pt3's d orbitals hold 9.41 electrons, and dxy + dx²−y² − (dxz + dyz)/2 − dz² is −0.07, with z along the axis of Vzz. These counts move charge from anions to cations, so they compare only between sites with like neighbours, and to about 0.03 electron. A positive imbalance makes Vzz more positive, but uneven p orbitals, which aren't counted, often outweigh it.", "The gradient at Pt1, Pt2 and Pt3 is what is left of large parts that cancel.", "The gradient at Ni is less sure than the known error says. In our repeats of gradients over 0.3 × 10²¹ V/m² that passed our other checks, our DFT code's and VASP's sizes differed by over a quarter at 17 of 48 sites of Ni, against 4% of the sites of most other elements.", "At Mg1, Mg2 and Ni, a coarser mesh of k-points may change the gradient by up to a quarter, or by 0.04 × 10²¹ V/m² where it is small.", "We haven't compared a gradient at Pt1, Pt2 and Pt3 with measurement, so the known error doesn't cover it.", "Where the asymmetry is near 1, Vzz's sign and axis say little."]}, "run_times": {"this_property": ["Our DFT code, r²SCAN single point with electric field gradients (12 atoms, 1,050 k-points): 1.9 min on 4 vCPUs (Intel Xeon).", "Our DFT code, r²SCAN single point with electric field gradients on a coarser k-mesh as a check (12 atoms, 480 k-points): 84 s on 4 vCPUs (Intel Xeon).", "Our DFT code, r²SCAN single point (12 atoms, 480 k-points): 47 s on 4 vCPUs (AMD EPYC).", "Together these used 16 vCPU-minutes."]}}